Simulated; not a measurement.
{"formula": "Ti3Rh2Au3", "space_group": "P-62m", "property": "electric field gradients and quadrupole couplings", "method": {"name": "r²SCAN", "program": "dft", "known_error": "These runs use's own PAW data, which differ from the ground state's."}, "notes": ["The gradients are for atoms at rest. Vzz is the tensor's principal value of largest size. A coupling is the size of eQVzz/h, for the isotope's tabulated quadrupole moment Q (Stone, IAEA, INDC(NDS)-0833, 2021).", "Spin–orbit coupling is left out, which can move the gradients at and beside Au. In our tests it moved some heavy elements' by next to nothing, and Bi's in Bi₂Se₃ by over half."], "caution": "Some of these results are doubtful; see the notes after them.", "structure": {"cell": {"a": 7.077, "c": 2.969}, "sites": [["Ti", "3f", 0.4122, 0, 0], ["Rh", "2d", "1/3", "2/3", 0.5], ["Au", "3g", 0.7678, 0, 0.5]], "relaxed_in": "r²SCAN", "starting_structure": "a calculated one from the Alexandria database"}, "values": {"sites": {"Ti": {"Vzz_1e21_V_per_m2": 3.43, "asymmetry": 0.49, "isotope": "49Ti", "quadrupole_coupling_size_MHz": 20.5, "highest_NQR_line_MHz": 4.28}, "Rh": {"Vzz_1e21_V_per_m2": 5.36, "asymmetry": 0.0}, "Au": {"Vzz_1e21_V_per_m2": 19.6, "asymmetry": 0.41, "Vzz_axis": "along c (towards a neighbouring Au)", "isotope": "197Au", "quadrupole_coupling_size_MHz": 259, "highest_NQR_line_MHz": 133}}}, "ground_state": {"method": "r²SCAN", "program": "dft", "energy_above_hull_meV_per_atom": 30, "magnetic_order": "none"}, "notes_on_the_results": {"notes": ["By Löwdin's projections in the DFT code, Au's d orbitals hold 9.62 electrons, and dxy + dx²−y² − (dxz + dyz)/2 − dz² is −0.04, with z along the axis of Vzz. These counts move charge from anions to cations, so they compare only between sites with like neighbours, and to about 0.03 electron. A positive imbalance makes Vzz more positive, but uneven p orbitals, which aren't counted, often outweigh it.", "The gradient at Au is less sure than the known error says. Those of linear gold(I) were 11 to 38% too small, and those of square-planar gold(III) up to 1.9 mm/s off, most of all where the measured one is near zero.", "At Ti and Rh, a coarser mesh of k-points may change the gradient by up to a quarter, or by 0.04 × 10²¹ V/m² where it is small."]}, "run_times": {"this_property": ["r²SCAN single point with electric field gradients (8 atoms, 3,888 k-points): 2.0 min on 4 vCPUs (Intel Xeon).", "r²SCAN single point with electric field gradients on a coarser k-mesh as a check (8 atoms, 1,701 k-points): 56 s on 4 vCPUs (Intel Xeon).", "r²SCAN single point (8 atoms, 833 k-points): 31 s on 4 vCPUs (AMD EPYC).", "Together these used 14 vCPU-minutes."]}}